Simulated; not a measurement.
{"formula": "C12H8F3N3O", "space_group": "P-1", "property": "effective masses", "method": {"name": "r²SCAN+rVV10 without spin–orbit coupling or phonons, as the bare bands' conductivity masses, averaged over each edge's carriers at 300 K", "program": "The DFT code and BoltzTraP2 26.3.1", "known_error": "We have no test on crystals of molecules or on bands as narrow as its electrons', whose masses depend strongly on the functional, and whose real carriers often hop as small polarons."}, "notes": ["A carrier's mass is the harmonic mean over directions.", "The distance to the next band is the least at one k-point, among the states within 0.1 eV of the edge.", "Values are capped at 50 mₑ. A heavier mass is only rough, and the interpolation's noise can make it far too light.", "Coordinates of k are in the reciprocal axes of the conventional cell.", "The remaining notes are on the crystal's structure and ground state.", "In a crystal of molecules, the gap in r²SCAN+rVV10 was typically 35 to 45% narrower than by G₀W₀ in our tests."], "values": {"electron_mass_mₑ": 3.3, "electron_masses_by_direction_mₑ": {"at 25° from the normal to the ac plane": 1.5, "at 13° from [01−1]": 4.7, "at 2° from the normal to the bc plane": 27}, "electron_density_of_states_mass_mₑ": 5.1, "effective_density_of_conduction_states_at_300_K_per_cm3": 2.9e+20, "conduction_bottom_at": "near k = (0.17, −0.02, 0.11)", "distance_to_the_next_conduction_band_eV": 0.02, "hole_mass_mₑ": 2.8, "hole_masses_by_direction_mₑ": {"at 6° from [011]": 1.8, "at 7° from the normal to the bc plane": 1.9, "at 14° from [01−1]": "over 50"}, "hole_density_of_states_mass_mₑ": 4.2, "effective_density_of_valence_states_at_300_K_per_cm3": 2.2e+20, "valence_top_at": "zone-boundary point k = (0, 0.5, −0.5)", "distance_to_the_next_valence_band_eV": 0.12}, "structure": {"cell": {"a": 7.358, "b": 7.719, "c": 9.775, "alpha": 96.46, "beta": 104.41, "gamma": 99.06}, "sites": [["C", "2i", 0.1066, 0.033, 0.3366], ["C", "2i", 0.1268, 0.9873, 0.1997], ["C", "2i", 0.2181, 0.5061, 0.8215], ["C", "2i", 0.2282, 0.3207, 0.3333], ["C", "2i", 0.247, 0.2749, 0.1963], ["C", "2i", 0.2643, 0.6797, 0.7719], ["C", "2i", 0.294, 0.6882, 0.6353], ["C", "2i", 0.2883, 0.8349, 0.8668], ["C", "2i", 0.2873, 0.5106, 0.4047], ["C", "2i", 0.343, -0.0005, 0.83], ["C", "2i", 0.3528, 0.8551, 0.6006], ["C", "2i", 0.3769, 0.0086, 0.6973], ["H", "2i", 0.0476, 0.9333, 0.3918], ["H", "2i", 0.0844, 0.8502, 0.1467], ["H", "2i", 0.212, 0.4151, 0.5668], ["H", "2i", 0.2643, 0.8275, 0.9709], ["H", "2i", 0.3044, 0.3762, 0.1419], ["H", "2i", 0.3581, 0.1179, 0.9055], ["H", "2i", 0.3784, 0.8616, 0.4972], ["H", "2i", 0.4229, 0.1364, 0.6681], ["O", "2i", 0.3483, 0.6279, 0.344], ["N", "2i", 0.1578, 0.1997, 0.4039], ["N", "2i", 0.1964, 0.1075, 0.1291], ["N", "2i", 0.2638, 0.532, 0.5392], ["F", "2i", 0.0741, 0.3882, 0.7238], ["F", "2i", 0.1636, 0.5228, 0.9425], ["F", "2i", 0.3694, 0.4229, 0.8463]], "relaxed_in": "r²SCAN+rVV10", "starting_structure": "a measured one from the Crystallography Open Database"}, "ground_state": {"method": "r²SCAN+rVV10", "program": "dft", "energy_above_hull_meV_per_atom": 296, "magnetic_order": "none"}, "notes_on_the_results": {"notes": ["Holes, whose edge lies at the zone-boundary point k = (0, 0.5, −0.5): 1.76 mₑ at 6° from [011], 1.95 at 7° from the normal to the bc plane and 130 at 14° from [01−1], with a harmonic mean of 2.76. Their density-of-states mass, with all bands and valleys, is 4.23 mₑ. At the edge's own wavevector, the next band lies 0.33 eV lower. Among the states within 0.1 eV of the edge, that vertical distance falls to about 0.12 eV.", "The remaining notes are on the crystal's structure and ground state.", "Its volume ends 6% smaller than in the measured structure from which it began. The calculation leaves out thermal and zero-point expansion."]}, "run_times": {"this_property": ["r²SCAN+rVV10 single point with band energies, 6 runs (54 atoms, 18 k-points): from 15 s (bands at 1 k-point) to 91 s (bands at 320 k-points) on 16 vCPUs (Intel Xeon), summing to 4.6 min.", "BoltzTraP2, band interpolation and Boltzmann transport (54 atoms, 6 bands, 567 irreducible k-points): 4 s on 4 vCPUs (AMD EPYC).", "Together these used 74 vCPU-minutes."]}}